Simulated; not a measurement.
{"formula": "AsBr5Cl6", "space_group": "P-1", "property": "effective masses", "method": {"name": "r²SCAN+rVV10 without spin–orbit coupling or phonons, as the bare bands' conductivity masses, averaged over each edge's carriers at 300 K", "program": "The DFT code and BoltzTraP2 26.3.1"}, "notes": ["A carrier's mass is the harmonic mean over directions.", "The distance to the next band is the least at one k-point, among the states within 0.1 eV of the edge.", "Coordinates of k are in the reciprocal axes of the conventional cell.", "The remaining notes are on the crystal's structure and ground state.", "The gap of a halide in r²SCAN+rVV10 is typically 25 to 35% too narrow, by our tests."], "caution": "Some of these results are doubtful; see the notes after them.", "structure": {"cell": {"a": 7.101, "b": 7.249, "c": 7.891, "alpha": 87.17, "beta": 58.1, "gamma": 85.48}, "sites": [["As", "1a", 0, 0, 0], ["Br", "1h", 0.5, 0.5, 0.5], ["Br", "2i", 0.1742, 0.3324, 0.2823], ["Br", "2i", 0.3861, 0.5911, 0.2507], ["Cl", "2i", -0.0275, 0.3006, 0.9401], ["Cl", "2i", 0.0524, 0.9408, 0.6856], ["Cl", "2i", 0.3694, 0.0085, 0.8509]], "relaxed_in": "r²SCAN+rVV10", "starting_structure": "a calculated one from the Alexandria database"}, "values": {"electron_mass_mₑ": 1.7, "electron_masses_by_direction_mₑ": {"at 18° from the normal to the ac plane": 1.0, "at 16° from c": 1.9, "at 17° from the normal to the bc plane": 3.4}, "electron_density_of_states_mass_mₑ": 2.5, "effective_density_of_conduction_states_at_300_K_per_cm3": 9.7e+19, "conduction_bottom_at": "near k = (0.13, 0.1, 0.06)", "distance_to_the_next_conduction_band_eV": 1.07, "hole_mass_mₑ": 7.7, "hole_masses_by_direction_mₑ": {"at 7° from a": 4.3, "at 21° from [1−1−1]": 10, "at 22° from [11−1]": 17}, "hole_density_of_states_mass_mₑ": 9.2, "effective_density_of_valence_states_at_300_K_per_cm3": 7e+20, "valence_top_at": "near k = (0.56, −0.14, 0.36)", "distance_to_the_next_valence_band_eV": 0.16}, "ground_state": {"method": "r²SCAN+rVV10", "program": "dft", "energy_above_hull_meV_per_atom": 39, "magnetic_order": "none"}, "notes_on_the_results": {"notes": ["The gap of these bands, 1.10 eV, is well under HSE06's with spin–orbit coupling, 1.99, so their edges may be other states than the real ones, or have other shapes."], "on_the_method": {"known_error": "We have no test on bands as narrow as its holes', whose masses depend strongly on the functional, and whose real carriers often hop as small polarons."}}, "run_times": {"this_property": ["r²SCAN+rVV10 single point with band energies, 5 runs (12 atoms, 36 k-points): from 10 s (bands at 91 k-points) to 16 s (bands at 289 k-points) on 16 vCPUs, summing to 67 s.", "r²SCAN+rVV10 single point with band energies (12 atoms, 36 k-points, bands at 2 k-points): 14 s on 4 vCPUs (Intel Xeon).", "BoltzTraP2, band interpolation and Boltzmann transport (12 atoms, 5 bands, 607 irreducible k-points): 8 s on 4 vCPUs (AMD EPYC).", "Together these used 19 vCPU-minutes."]}}